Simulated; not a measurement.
{"series": "A film of a wurtzite-type crystal (0001), 8 cation planes thick, at the polar bulk's lattice, between SrO-ended SrVO₃(001) electrodes", "what_changes": "the film", "about": "These values are gathered from the members' own records, and the series may have further members that aren't given here. A pair of members is compared in the methods that have both. The methods disagree on it if two put it in opposite orders, each by more than any stated margin, and it's otherwise too close to tell if one is within that margin. Signs are counted likewise. A percentage is null where the mean size is within the margin. Agreement between methods doesn't show that they're right.", "quantities": [{"quantity": "the electron barrier at the top electrode, with the polarisation pointing towards it, with HSE06's band edges, in eV", "methods_and_checks": ["Each is a shorted, periodic stack at 0 K, relaxed in r²SCAN+rVV10 in VASP from one domain, with interfaces that the learned potential PET-MAD proposed. The other methods are single points on that structure. The electrodes are strained onto the film, by amounts and in cells that can differ between members. An alloy is one ordered arrangement. A stack with an electrode of pure Fe, Co or Ni has collinear spin, and any other has no spin, even if it's magnetic. A barrier is the distance from the Fermi level to the film's band edge, extrapolated to its outermost cations along the straight line of the electrostatic potential at its middle's atoms, whose slope is the field. In a polar (001) fluorite that line is fitted with a tail from each face, which falls to 31% a plane, so its field is the one that the middle would have without the faces' distortions. The values with HSE06's edges are r²SCAN+rVV10's, moved by HSE06's shift of the edge in the film's bulk, so for one bulk their changes are r²SCAN+rVV10's own. These ideal interfaces miss our marks against measured ones, which are rough, oxidised and full of defects. Our 52 barriers with HSE06's edges are a mean of 0.6 eV (28%) off, counting three that we couldn't calculate as wholly wrong, and their changes between electrodes 0.47 eV (94%), with 71% of signs right. In GaN the Fermi level always came out too near the valence band, by up to 1.2 eV. In our own tests, HSE06 in the whole stack differed from its edges alone by a mean of 0.15 eV, and by up to 0.7 (25%). An electrode twice as thick moved two stacks' barriers by up to 0.07 eV (3%), and Quantum ESPRESSO matched VASP's PBEsol barriers to a mean of 0.01 eV (under 1%). Faces of nearly the same energy can have very different barriers, and the search can miss a lower one. Between HfO₂, Hf₀.₅Zr₀.₅O₂ and ZrO₂ on one electrode, beyond the usual shift between those films, 30% of the barriers differed by over 0.25 eV (14% of their mean), and the worst by 2.5 eV, which can reverse the change on switching. So such a difference may come from the face that was found, and not from the film or electrode."], "members": [{"member": "AlN", "note": "Its cell has 75 Å², with an electrode strained by up to 3%. It has doubts on a distorted electrode, spin and carriers that may spill into the film in r²SCAN+rVV10. ", "HSE06's edges on r²SCAN+rVV10's line-up": 0.27}, {"member": "GaN", "note": "Its cell has 44 Å², with an electrode strained by up to 2%. It has doubts on a distorted electrode and spin. ", "HSE06's edges on r²SCAN+rVV10's line-up": -0.02}]}, {"quantity": "the electron barrier at the top electrode, with the polarisation pointing towards it, in eV", "methods_and_checks": ["Each is a shorted, periodic stack at 0 K, relaxed in r²SCAN+rVV10 in VASP from one domain, with interfaces that the learned potential PET-MAD proposed. The other methods are single points on that structure. The electrodes are strained onto the film, by amounts and in cells that can differ between members. An alloy is one ordered arrangement. A stack with an electrode of pure Fe, Co or Ni has collinear spin, and any other has no spin, even if it's magnetic. A barrier is the distance from the Fermi level to the film's band edge, extrapolated to its outermost cations along the straight line of the electrostatic potential at its middle's atoms, whose slope is the field. In a polar (001) fluorite that line is fitted with a tail from each face, which falls to 31% a plane, so its field is the one that the middle would have without the faces' distortions. These ideal interfaces miss our marks against measured ones, which are rough, oxidised and full of defects. Our 52 barriers with HSE06's edges are a mean of 0.6 eV (28%) off, counting three that we couldn't calculate as wholly wrong, and their changes between electrodes 0.47 eV (94%), with 71% of signs right. In GaN the Fermi level always came out too near the valence band, by up to 1.2 eV. In our own tests, HSE06 in the whole stack differed from its edges alone by a mean of 0.15 eV, and by up to 0.7 (25%). An electrode twice as thick moved two stacks' barriers by up to 0.07 eV (3%), and Quantum ESPRESSO matched VASP's PBEsol barriers to a mean of 0.01 eV (under 1%). Faces of nearly the same energy can have very different barriers, and the search can miss a lower one. Between HfO₂, Hf₀.₅Zr₀.₅O₂ and ZrO₂ on one electrode, beyond the usual shift between those films, 30% of the barriers differed by over 0.25 eV (14% of their mean), and the worst by 2.5 eV, which can reverse the change on switching. So such a difference may come from the face that was found, and not from the film or electrode."], "members": [{"member": "AlN", "note": "Its cell has 75 Å², with an electrode strained by up to 3%. It has doubts on a distorted electrode, spin and carriers that may spill into the film in r²SCAN+rVV10. ", "r²SCAN+rVV10": 0.17, "PBEsol": -0.02, "LDA": 0.05, "RPBE": 0.02}, {"member": "GaN", "note": "Its cell has 44 Å², with an electrode strained by up to 2%. It has doubts on a distorted electrode and spin. ", "r²SCAN+rVV10": -0.4, "PBEsol": -0.55, "LDA": -0.51, "RPBE": -0.5}], "agreement": {"margin": 0.05, "all methods": {"on_each_member's_sign": {"agree": 1, "disagree": 0, "too_close_to_tell": 1}, "on_each_pair's_order": {"agree": 1, "disagree": 0}}, "PBEsol against r²SCAN+rVV10": {"on_each_member's_sign": {"agree": 1, "disagree": 0, "too_close_to_tell": 1}, "on_each_pair's_order": {"agree": 1, "disagree": 0}, "mean_difference": -0.17, "mean_absolute_difference_as_percent_of_the_mean_size": 59.6, "mean_absolute_difference_in_changes_between_members_as_percent_of_their_mean_size": 7.0}, "LDA against r²SCAN+rVV10": {"on_each_member's_sign": {"agree": 1, "disagree": 0, "too_close_to_tell": 1}, "on_each_pair's_order": {"agree": 1, "disagree": 0}, "mean_difference": -0.115, "mean_absolute_difference_as_percent_of_the_mean_size": 40.4, "mean_absolute_difference_in_changes_between_members_as_percent_of_their_mean_size": 1.8}, "RPBE against r²SCAN+rVV10": {"on_each_member's_sign": {"agree": 1, "disagree": 0, "too_close_to_tell": 1}, "on_each_pair's_order": {"agree": 1, "disagree": 0}, "mean_difference": -0.125, "mean_absolute_difference_as_percent_of_the_mean_size": 43.9, "mean_absolute_difference_in_changes_between_members_as_percent_of_their_mean_size": 8.8}}}, {"quantity": "the electron barrier at the top electrode, with the polarisation pointing away from it, with HSE06's band edges, in eV", "methods_and_checks": ["Each is a shorted, periodic stack at 0 K, relaxed in r²SCAN+rVV10 in VASP from one domain, with interfaces that the learned potential PET-MAD proposed. The other methods are single points on that structure. The electrodes are strained onto the film, by amounts and in cells that can differ between members. An alloy is one ordered arrangement. A stack with an electrode of pure Fe, Co or Ni has collinear spin, and any other has no spin, even if it's magnetic. A barrier is the distance from the Fermi level to the film's band edge, extrapolated to its outermost cations along the straight line of the electrostatic potential at its middle's atoms, whose slope is the field. In a polar (001) fluorite that line is fitted with a tail from each face, which falls to 31% a plane, so its field is the one that the middle would have without the faces' distortions. The values with HSE06's edges are r²SCAN+rVV10's, moved by HSE06's shift of the edge in the film's bulk, so for one bulk their changes are r²SCAN+rVV10's own. These ideal interfaces miss our marks against measured ones, which are rough, oxidised and full of defects. Our 52 barriers with HSE06's edges are a mean of 0.6 eV (28%) off, counting three that we couldn't calculate as wholly wrong, and their changes between electrodes 0.47 eV (94%), with 71% of signs right. In GaN the Fermi level always came out too near the valence band, by up to 1.2 eV. In our own tests, HSE06 in the whole stack differed from its edges alone by a mean of 0.15 eV, and by up to 0.7 (25%). An electrode twice as thick moved two stacks' barriers by up to 0.07 eV (3%), and Quantum ESPRESSO matched VASP's PBEsol barriers to a mean of 0.01 eV (under 1%). Faces of nearly the same energy can have very different barriers, and the search can miss a lower one. Between HfO₂, Hf₀.₅Zr₀.₅O₂ and ZrO₂ on one electrode, beyond the usual shift between those films, 30% of the barriers differed by over 0.25 eV (14% of their mean), and the worst by 2.5 eV, which can reverse the change on switching. So such a difference may come from the face that was found, and not from the film or electrode."], "members": [{"member": "AlN", "note": "Its cell has 75 Å², with an electrode strained by up to 3%. It has doubts on a distorted electrode, spin and carriers that may spill into the film in r²SCAN+rVV10. ", "HSE06's edges on r²SCAN+rVV10's line-up": 4.69}, {"member": "GaN", "note": "Its cell has 44 Å², with an electrode strained by up to 2%. It has doubts on a distorted electrode and spin. ", "HSE06's edges on r²SCAN+rVV10's line-up": 2.98}]}, {"quantity": "the electron barrier at the top electrode, with the polarisation pointing away from it, in eV", "methods_and_checks": ["Each is a shorted, periodic stack at 0 K, relaxed in r²SCAN+rVV10 in VASP from one domain, with interfaces that the learned potential PET-MAD proposed. The other methods are single points on that structure. The electrodes are strained onto the film, by amounts and in cells that can differ between members. An alloy is one ordered arrangement. A stack with an electrode of pure Fe, Co or Ni has collinear spin, and any other has no spin, even if it's magnetic. A barrier is the distance from the Fermi level to the film's band edge, extrapolated to its outermost cations along the straight line of the electrostatic potential at its middle's atoms, whose slope is the field. In a polar (001) fluorite that line is fitted with a tail from each face, which falls to 31% a plane, so its field is the one that the middle would have without the faces' distortions. These ideal interfaces miss our marks against measured ones, which are rough, oxidised and full of defects. Our 52 barriers with HSE06's edges are a mean of 0.6 eV (28%) off, counting three that we couldn't calculate as wholly wrong, and their changes between electrodes 0.47 eV (94%), with 71% of signs right. In GaN the Fermi level always came out too near the valence band, by up to 1.2 eV. In our own tests, HSE06 in the whole stack differed from its edges alone by a mean of 0.15 eV, and by up to 0.7 (25%). An electrode twice as thick moved two stacks' barriers by up to 0.07 eV (3%), and Quantum ESPRESSO matched VASP's PBEsol barriers to a mean of 0.01 eV (under 1%). Faces of nearly the same energy can have very different barriers, and the search can miss a lower one. Between HfO₂, Hf₀.₅Zr₀.₅O₂ and ZrO₂ on one electrode, beyond the usual shift between those films, 30% of the barriers differed by over 0.25 eV (14% of their mean), and the worst by 2.5 eV, which can reverse the change on switching. So such a difference may come from the face that was found, and not from the film or electrode."], "members": [{"member": "AlN", "note": "Its cell has 75 Å², with an electrode strained by up to 3%. It has doubts on a distorted electrode, spin and carriers that may spill into the film in r²SCAN+rVV10. ", "r²SCAN+rVV10": 4.59, "PBEsol": 3.96, "LDA": 4.1, "RPBE": 4.07}, {"member": "GaN", "note": "Its cell has 44 Å², with an electrode strained by up to 2%. It has doubts on a distorted electrode and spin. ", "r²SCAN+rVV10": 2.6, "PBEsol": 2.21, "LDA": 2.25, "RPBE": 2.3}], "agreement": {"margin": 0.05, "all methods": {"on_each_member's_sign": {"agree": 2, "disagree": 0}, "on_each_pair's_order": {"agree": 1, "disagree": 0}}, "PBEsol against r²SCAN+rVV10": {"on_each_member's_sign": {"agree": 2, "disagree": 0}, "on_each_pair's_order": {"agree": 1, "disagree": 0}, "mean_difference": -0.51, "mean_absolute_difference_as_percent_of_the_mean_size": 14.2, "mean_absolute_difference_in_changes_between_members_as_percent_of_their_mean_size": 12.1}, "LDA against r²SCAN+rVV10": {"on_each_member's_sign": {"agree": 2, "disagree": 0}, "on_each_pair's_order": {"agree": 1, "disagree": 0}, "mean_difference": -0.42, "mean_absolute_difference_as_percent_of_the_mean_size": 11.7, "mean_absolute_difference_in_changes_between_members_as_percent_of_their_mean_size": 7.0}, "RPBE against r²SCAN+rVV10": {"on_each_member's_sign": {"agree": 2, "disagree": 0}, "on_each_pair's_order": {"agree": 1, "disagree": 0}, "mean_difference": -0.41, "mean_absolute_difference_as_percent_of_the_mean_size": 11.4, "mean_absolute_difference_in_changes_between_members_as_percent_of_their_mean_size": 11.1}}}, {"quantity": "the upward polarisation in the film's middle, as a share of the bulk's at the same strain, after relaxing from the upward state", "methods_and_checks": ["Each is a shorted, periodic stack at 0 K, relaxed in r²SCAN+rVV10 in VASP from one domain, with interfaces that the learned potential PET-MAD proposed. The other methods are single points on that structure. The electrodes are strained onto the film, by amounts and in cells that can differ between members. An alloy is one ordered arrangement. A stack with an electrode of pure Fe, Co or Ni has collinear spin, and any other has no spin, even if it's magnetic. The barriers' changes on switching also miss our mark. Eight are a mean of 0.7 eV (130%) from measured ones, which is worse than guessing no change. SrRuO₃'s screening length on BaTiO₃ is 2.1 and 3.4 times two measured ones. An electrode twice as thick moved two stacks' changes by 0.05 eV (14 and 10%). Faces of nearly the same energy can have very different barriers, and the search can miss a lower one. Between HfO₂, Hf₀.₅Zr₀.₅O₂ and ZrO₂ on one electrode, beyond the usual shift between those films, 30% of the barriers differed by over 0.25 eV (14% of their mean), and the worst by 2.5 eV, which can reverse the change on switching. So such a difference may come from the face that was found, and not from the film or electrode."], "members": [{"member": "AlN", "note": "Its cell has 75 Å², with an electrode strained by up to 3%. It has doubts on a distorted electrode, spin and carriers that may spill into the film in r²SCAN+rVV10. ", "r²SCAN+rVV10": 0.88}, {"member": "GaN", "note": "Its cell has 44 Å², with an electrode strained by up to 2%. It has doubts on a distorted electrode and spin. ", "r²SCAN+rVV10": 0.94}]}, {"quantity": "the top electrode's electron barrier with the polarisation pointing away from it, less that with it pointing towards it, in eV", "methods_and_checks": ["Each is a shorted, periodic stack at 0 K, relaxed in r²SCAN+rVV10 in VASP from one domain, with interfaces that the learned potential PET-MAD proposed. The other methods are single points on that structure. The electrodes are strained onto the film, by amounts and in cells that can differ between members. An alloy is one ordered arrangement. A stack with an electrode of pure Fe, Co or Ni has collinear spin, and any other has no spin, even if it's magnetic. A barrier is the distance from the Fermi level to the film's band edge, extrapolated to its outermost cations along the straight line of the electrostatic potential at its middle's atoms, whose slope is the field. In a polar (001) fluorite that line is fitted with a tail from each face, which falls to 31% a plane, so its field is the one that the middle would have without the faces' distortions. A cubic electrode on a perovskite starts from one registry in both polarities, and otherwise each polarity has its own lowest interfaces. A change in their bonding can outweigh the imperfect screening, and reverse the sign. The barriers' changes on switching also miss our mark. Eight are a mean of 0.7 eV (130%) from measured ones, which is worse than guessing no change. SrRuO₃'s screening length on BaTiO₃ is 2.1 and 3.4 times two measured ones. An electrode twice as thick moved two stacks' changes by 0.05 eV (14 and 10%). Faces of nearly the same energy can have very different barriers, and the search can miss a lower one. Between HfO₂, Hf₀.₅Zr₀.₅O₂ and ZrO₂ on one electrode, beyond the usual shift between those films, 30% of the barriers differed by over 0.25 eV (14% of their mean), and the worst by 2.5 eV, which can reverse the change on switching. So such a difference may come from the face that was found, and not from the film or electrode."], "members": [{"member": "AlN", "note": "Its cell has 75 Å², with an electrode strained by up to 3%. It has doubts on a distorted electrode, spin and carriers that may spill into the film in r²SCAN+rVV10. ", "r²SCAN+rVV10": 4.42, "PBEsol": 3.99, "LDA": 4.05, "RPBE": 4.06}, {"member": "GaN", "note": "Its cell has 44 Å², with an electrode strained by up to 2%. It has doubts on a distorted electrode and spin. ", "r²SCAN+rVV10": 3.0, "PBEsol": 2.76, "LDA": 2.76, "RPBE": 2.79}], "agreement": {"margin": 0.05, "all methods": {"on_each_member's_sign": {"agree": 2, "disagree": 0}, "on_each_pair's_order": {"agree": 1, "disagree": 0}}, "PBEsol against r²SCAN+rVV10": {"on_each_member's_sign": {"agree": 2, "disagree": 0}, "on_each_pair's_order": {"agree": 1, "disagree": 0}, "mean_difference": -0.335, "mean_absolute_difference_as_percent_of_the_mean_size": 9.0, "mean_absolute_difference_in_changes_between_members_as_percent_of_their_mean_size": 13.4}, "LDA against r²SCAN+rVV10": {"on_each_member's_sign": {"agree": 2, "disagree": 0}, "on_each_pair's_order": {"agree": 1, "disagree": 0}, "mean_difference": -0.305, "mean_absolute_difference_as_percent_of_the_mean_size": 8.2, "mean_absolute_difference_in_changes_between_members_as_percent_of_their_mean_size": 9.2}, "RPBE against r²SCAN+rVV10": {"on_each_member's_sign": {"agree": 2, "disagree": 0}, "on_each_pair's_order": {"agree": 1, "disagree": 0}, "mean_difference": -0.285, "mean_absolute_difference_as_percent_of_the_mean_size": 7.7, "mean_absolute_difference_in_changes_between_members_as_percent_of_their_mean_size": 10.6}}}, {"quantity": "the top electrode's effective screening length, in Å", "methods_and_checks": ["Each is a shorted, periodic stack at 0 K, relaxed in r²SCAN+rVV10 in VASP from one domain, with interfaces that the learned potential PET-MAD proposed. The other methods are single points on that structure. The electrodes are strained onto the film, by amounts and in cells that can differ between members. An alloy is one ordered arrangement. A stack with an electrode of pure Fe, Co or Ni has collinear spin, and any other has no spin, even if it's magnetic. A barrier is the distance from the Fermi level to the film's band edge, extrapolated to its outermost cations along the straight line of the electrostatic potential at its middle's atoms, whose slope is the field. In a polar (001) fluorite that line is fitted with a tail from each face, which falls to 31% a plane, so its field is the one that the middle would have without the faces' distortions. The effective screening length is ε₀ times the barrier's change on switching, over the displacement field's. A cubic electrode on a perovskite starts from one registry in both polarities, and otherwise each polarity has its own lowest interfaces. A change in their bonding can outweigh the imperfect screening, and reverse the sign. The barriers' changes on switching also miss our mark. Eight are a mean of 0.7 eV (130%) from measured ones, which is worse than guessing no change. SrRuO₃'s screening length on BaTiO₃ is 2.1 and 3.4 times two measured ones. An electrode twice as thick moved two stacks' changes by 0.05 eV (14 and 10%). Faces of nearly the same energy can have very different barriers, and the search can miss a lower one. Between HfO₂, Hf₀.₅Zr₀.₅O₂ and ZrO₂ on one electrode, beyond the usual shift between those films, 30% of the barriers differed by over 0.25 eV (14% of their mean), and the worst by 2.5 eV, which can reverse the change on switching. So such a difference may come from the face that was found, and not from the film or electrode."], "members": [{"member": "AlN", "note": "Its cell has 75 Å², with an electrode strained by up to 3%. It has doubts on a distorted electrode, spin and carriers that may spill into the film in r²SCAN+rVV10. ", "r²SCAN+rVV10": 0.18}, {"member": "GaN", "note": "Its cell has 44 Å², with an electrode strained by up to 2%. It has doubts on a distorted electrode and spin. ", "r²SCAN+rVV10": 0.114}]}, {"quantity": "the field along the polarisation, in MV/cm", "methods_and_checks": ["Each is a shorted, periodic stack at 0 K, relaxed in r²SCAN+rVV10 in VASP from one domain, with interfaces that the learned potential PET-MAD proposed. The other methods are single points on that structure. The electrodes are strained onto the film, by amounts and in cells that can differ between members. An alloy is one ordered arrangement. A stack with an electrode of pure Fe, Co or Ni has collinear spin, and any other has no spin, even if it's magnetic. A barrier is the distance from the Fermi level to the film's band edge, extrapolated to its outermost cations along the straight line of the electrostatic potential at its middle's atoms, whose slope is the field. In a polar (001) fluorite that line is fitted with a tail from each face, which falls to 31% a plane, so its field is the one that the middle would have without the faces' distortions. A cubic electrode on a perovskite starts from one registry in both polarities, and otherwise each polarity has its own lowest interfaces. A change in their bonding can outweigh the imperfect screening, and reverse the sign. The barriers' changes on switching also miss our mark. Eight are a mean of 0.7 eV (130%) from measured ones, which is worse than guessing no change. SrRuO₃'s screening length on BaTiO₃ is 2.1 and 3.4 times two measured ones. An electrode twice as thick moved two stacks' changes by 0.05 eV (14 and 10%). Faces of nearly the same energy can have very different barriers, and the search can miss a lower one. Between HfO₂, Hf₀.₅Zr₀.₅O₂ and ZrO₂ on one electrode, beyond the usual shift between those films, 30% of the barriers differed by over 0.25 eV (14% of their mean), and the worst by 2.5 eV, which can reverse the change on switching. So such a difference may come from the face that was found, and not from the film or electrode."], "members": [{"member": "AlN", "note": "Its cell has 75 Å², with an electrode strained by up to 3%. It has doubts on a distorted electrode, spin and carriers that may spill into the film in r²SCAN+rVV10. ", "r²SCAN+rVV10": -25.93, "PBEsol": -23.37, "LDA": -23.73, "RPBE": -23.78}, {"member": "GaN", "note": "Its cell has 44 Å², with an electrode strained by up to 2%. It has doubts on a distorted electrode and spin. ", "r²SCAN+rVV10": -16.63, "PBEsol": -15.3, "LDA": -15.32, "RPBE": -15.47}], "agreement": {"margin": 0.3, "all methods": {"on_each_member's_sign": {"agree": 2, "disagree": 0}, "on_each_pair's_order": {"agree": 1, "disagree": 0}}, "PBEsol against r²SCAN+rVV10": {"on_each_member's_sign": {"agree": 2, "disagree": 0}, "on_each_pair's_order": {"agree": 1, "disagree": 0}, "mean_difference": 1.94, "mean_absolute_difference_as_percent_of_the_mean_size": 9.1, "mean_absolute_difference_in_changes_between_members_as_percent_of_their_mean_size": 13.2}, "LDA against r²SCAN+rVV10": {"on_each_member's_sign": {"agree": 2, "disagree": 0}, "on_each_pair's_order": {"agree": 1, "disagree": 0}, "mean_difference": 1.75, "mean_absolute_difference_as_percent_of_the_mean_size": 8.2, "mean_absolute_difference_in_changes_between_members_as_percent_of_their_mean_size": 9.6}, "RPBE against r²SCAN+rVV10": {"on_each_member's_sign": {"agree": 2, "disagree": 0}, "on_each_pair's_order": {"agree": 1, "disagree": 0}, "mean_difference": 1.65, "mean_absolute_difference_as_percent_of_the_mean_size": 7.8, "mean_absolute_difference_in_changes_between_members_as_percent_of_their_mean_size": 10.6}}}]}